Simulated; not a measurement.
{"formula": "Zr2TiNiPd3As4", "space_group": "Pm", "property": "orbital make-up of the electronic states", "method": {"name": "r²SCAN, with Löwdin's projections of the states", "program": "our DFT code", "known_error": "In our tests on 61 crystals, our DFT code and VASP agreed within 0.05 eV on a centre and 1 point on a share nine times in ten, but another choice of orbitals often changes a share by 10 to 60% of itself, and typically moves a centre by 0.1 eV, or by 0.3 for an early metal's d and 0.7 for a metal's p."}, "notes": ["Our DFT code projects the states on free atoms' orbitals, made orthogonal by Löwdin's method, and our own script averages over energy, so counts and shares are approximate.", "A shell's centre is the mean energy of the middle 80% of its filled states, over all its element's atoms, and its marks are the means around their 10% and 90% points. Its count includes its share of the bonds, so a formally empty shell has one too.", "Energies are from the Fermi level, and states are counted down to −12 eV, or −17 for Zr 4d, Ti 3d, As 4s and As 4p. A shell may have gaps between its marks, so its centre is a mean and needn't be a level. Weight in a distant band can pull a mark far out, and the centre too.", "Densities of states are of both spins, and are converged to about 5%, except beside narrow peaks and in dips. Those at the Fermi level are averaged over about 0.1 eV, so beside a steep edge they take in its tail.", "The rest of the states lies in shells that aren't named, such as most elements' outer s, or in no orbital, as between the atoms. Most metals' empty p shells aren't projected on, so their neighbours' counts and shares take in part of that weight."], "structure": {"cell": {"a": 6.558, "b": 3.871, "c": 7.474, "beta": 90.55}, "sites": [["Zr", "1a", 0, 0, 0], ["Zr", "1b", 0.4424, 0.5, 0.5153], ["Ti", "1a", 0.5128, 0, 0.1356], ["Ni", "1a", 0.5979, 0, 0.77], ["Pd", "1a", 0.1085, 0, 0.3824], ["Pd", "1b", 0.3441, 0.5, 0.8863], ["Pd", "1b", 0.8111, 0.5, 0.2561], ["As", "1a", 0.2082, 0, 0.7001], ["As", "1a", 0.72, 0, 0.4588], ["As", "1b", 0.233, 0.5, 0.1977], ["As", "1b", 0.7271, 0.5, 0.9179]], "relaxed_in": "r²SCAN", "starting_structure": "a calculated one from the Open Quantum Materials Database"}, "values": {"filled_shells": {"Zr 4d": {"electrons_per_atom": 3.1, "centre_eV": -3.02, "lower_mark_eV": -7.8, "upper_mark_eV": -0.8}, "Ti 3d": {"electrons_per_atom": 2.8, "centre_eV": -2.2, "lower_mark_eV": -5.7, "upper_mark_eV": -0.6}, "Ni 3d": {"electrons_per_atom": 8.9, "centre_eV": -2.12, "lower_mark_eV": -3.9, "upper_mark_eV": -1.0}, "Pd 4d": {"electrons_per_atom": 9.2, "centre_eV": -3.88, "lower_mark_eV": -5.7, "upper_mark_eV": -1.8}, "As 4s": {"electrons_per_atom": 1.6, "centre_eV": -12.1, "lower_mark_eV": -12.8, "upper_mark_eV": -7.6}, "As 4p": {"electrons_per_atom": 3.8, "centre_eV": -4.18, "lower_mark_eV": -6.3, "upper_mark_eV": -1.3}}, "states_at_the_fermi_level_per_eV_per_atom": 0.19, "mean_states_per_eV_per_atom_in_ranges_from_the_fermi_level": {"−1.5 to 0 eV": 0.53, "−0.3 to 0 eV": 0.16, "0 to 0.3 eV": 0.49, "0 to 1.5 eV": 0.65}, "shares_at_the_fermi_level_percent": {"Ti 3d": 31, "Zr 4d": 26, "As 4p": 15, "Pd 4d": 12, "Ni 3d": 11, "As 4s": 1, "the rest": 4}, "states_at_the_fermi_level_per_eV_per_atom_of_its_element": {"Zr 4d": 0.26, "Ti 3d": 0.63, "Ni 3d": 0.22, "Pd 4d": 0.085, "As 4s": 0.006, "As 4p": 0.077}}, "ground_state": {"method": "r²SCAN", "program": "our DFT code", "energy_above_hull_meV_per_atom": 35, "magnetic_order": "none"}, "notes_on_the_results": {"notes": ["Within 1.5 eV of the Fermi level the density of states, per eV and atom and averaged over about 0.1 eV, is highest (1.05) at −0.85 eV. It stays above half of that from −1.08 to −0.58 eV. Within 1.5 eV of the Fermi level it is lowest (0.15) at −0.10 eV."]}, "run_times": {"this_property": ["Our DFT code, r²SCAN single point with density of states (11 atoms, 270 k-points, 1,530-point k-mesh for the density of states): 63 s on 16 vCPUs (AMD EPYC)."]}}